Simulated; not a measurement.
{"formula": "VO(SO4)", "space_group": "P4/n", "property": "infrared spectrum", "method": {"name": "r²SCAN+U+rVV10 (U = 1 eV on V), from the harmonic vibrations at Γ and the Born charges, with those charges from Berry phases, and with the electronic permittivity in HSE06", "program": "dft", "known_error": "In our tests of r²SCAN on 200 measured infrared and Raman lines of 41 crystals, half of the frequencies were within 1.6% and nine in ten within 7%, soft ones worst, but no intensity was compared with a measurement; none of those tests was on a magnet."}, "notes": ["In our tests HSE06's electronic permittivity was 5% below the measured one in MnO, and 7 to 25% below PBEsol+U's in four oxides.", "By symmetry, the optical modes are 5Ag + 4Bg + 6Eg, seen in Raman spectra alone; 5Au + 5Eu, seen in infrared spectra alone; and 3Bu, seen in neither.", "The lines are at their harmonic, transverse frequencies. Stability away from Γ wasn't calculated. Intensities are areas, averaged over directions and for a mole of the formula as it's written. A relative one has the largest as 100, and is null where symmetry forbids the line. Brackets give the direction of the field that is absorbed. Only the main shares of the kinetic energy are given. A line with no motion named may still stretch bonds.", "The remaining notes are on the crystal's structure and ground state.", "A real form can lie above another if it is made at high pressure or temperature. DFT can also misrank two forms, as r²SCAN puts rutile above anatase, and hcp Co above bcc.", "r²SCAN+U+rVV10 can choose the wrong magnetic order, or give one to a crystal that really has none.", "A U can give moments to a compound with one d electron that really has none, as it does the metal SrVO₃, and VO₂, whose ions really pair."], "caution": "The crystal's structure or ground state is in some doubt; see the notes after the results.", "structure": {"origin_choice": 2, "cell": {"a": 6.233, "c": 3.955}, "sites": [["V", "2c", 0.25, 0.25, 0.1258], ["S", "2a", 0.25, 0.75, 0], ["O", "2c", 0.25, 0.25, 0.7216], ["O", "8g", 0.0626, 0.7042, 0.7832]], "relaxed_in": "r²SCAN+U+rVV10 (U = 1 eV on V)", "starting_structure": "a measured one from the Crystallography Open Database"}, "values": {"infrared_active_lines": 10, "strongest_line_cm-1": 1085, "its_intensity_km_per_mol": 3367, "total_intensity_km_per_mol": 6269, "highest_polar_longitudinal_frequency_cm-1": 1248, "lines": [{"frequency_cm-1": 133, "symmetry": "Eg", "relative_intensity": null, "raman_active": true, "kinetic_energy": "O 54%, V 36%"}, {"frequency_cm-1": 141, "symmetry": "Bg", "relative_intensity": null, "raman_active": true, "kinetic_energy": "O 64%, S 36%"}, {"frequency_cm-1": 148, "symmetry": "Ag", "relative_intensity": null, "raman_active": true, "kinetic_energy": "O 89%"}, {"frequency_cm-1": 172, "symmetry": "Ag", "relative_intensity": null, "raman_active": true, "kinetic_energy": "V 65%, O 35%"}, {"frequency_cm-1": 214, "symmetry": "Eu (⊥ c)", "relative_intensity": 0, "raman_active": false, "kinetic_energy": "O 90%"}, {"frequency_cm-1": 219, "symmetry": "Eg", "relative_intensity": null, "raman_active": true, "kinetic_energy": "O 80%"}, {"frequency_cm-1": 225, "symmetry": "Bu", "relative_intensity": null, "raman_active": false, "kinetic_energy": "O 100%"}, {"frequency_cm-1": 230, "symmetry": "Au (∥ c)", "relative_intensity": 0, "raman_active": false, "kinetic_energy": "V 46%, O 37%, S 17%"}, {"frequency_cm-1": 297, "symmetry": "Eg", "relative_intensity": null, "raman_active": true, "kinetic_energy": "O 74%, V 19%"}, {"frequency_cm-1": 309, "symmetry": "Eu (⊥ c)", "relative_intensity": 13, "raman_active": false, "kinetic_energy": "O 75%, V 24%"}, {"frequency_cm-1": 398, "symmetry": "Eg", "relative_intensity": null, "raman_active": true, "kinetic_energy": "O 66%, V 31%"}, {"frequency_cm-1": 402, "symmetry": "Eu (⊥ c)", "relative_intensity": 33, "raman_active": false, "kinetic_energy": "O 62%, V 35%"}, {"frequency_cm-1": 432, "symmetry": "Au (∥ c)", "relative_intensity": 0, "raman_active": false, "kinetic_energy": "O 98%"}, {"frequency_cm-1": 471, "symmetry": "Bg", "relative_intensity": null, "raman_active": true, "kinetic_energy": "O 98%"}, {"frequency_cm-1": 537, "symmetry": "Bu", "relative_intensity": null, "raman_active": false, "kinetic_energy": "O 100%"}, {"frequency_cm-1": 548, "symmetry": "Ag", "relative_intensity": null, "raman_active": true, "kinetic_energy": "O 98%"}, {"frequency_cm-1": 601, "symmetry": "Eu (⊥ c)", "relative_intensity": 4, "raman_active": false, "kinetic_energy": "O 68%, S 27%"}, {"frequency_cm-1": 615, "symmetry": "Eg", "relative_intensity": null, "raman_active": true, "kinetic_energy": "O 72%, S 21%"}, {"frequency_cm-1": 661, "symmetry": "Bg", "relative_intensity": null, "raman_active": true, "kinetic_energy": "O 77%, S 23%"}, {"frequency_cm-1": 673, "symmetry": "Au (∥ c)", "relative_intensity": 3, "raman_active": false, "kinetic_energy": "O 75%, S 25%"}, {"frequency_cm-1": 928, "symmetry": "Au (∥ c)", "relative_intensity": 20, "raman_active": false, "kinetic_energy": "O 78%, V 22%"}, {"frequency_cm-1": 929, "symmetry": "Ag", "relative_intensity": null, "raman_active": true, "kinetic_energy": "O 78%, V 22%"}, {"frequency_cm-1": 1026, "symmetry": "Bu", "relative_intensity": null, "raman_active": false, "kinetic_energy": "O 100%", "motion": "stretches S–O"}, {"frequency_cm-1": 1036, "symmetry": "Ag", "relative_intensity": null, "raman_active": true, "kinetic_energy": "O 100%", "motion": "stretches S–O"}, {"frequency_cm-1": 1073, "symmetry": "Bg", "relative_intensity": null, "raman_active": true, "kinetic_energy": "O 62%, S 38%", "motion": "stretches S–O"}, {"frequency_cm-1": 1085, "symmetry": "Eu (⊥ c)", "relative_intensity": 100, "raman_active": false, "kinetic_energy": "O 55%, S 44%", "motion": "stretches S–O"}, {"frequency_cm-1": 1106, "symmetry": "Eg", "relative_intensity": null, "raman_active": true, "kinetic_energy": "O 54%, S 46%", "motion": "stretches S–O"}, {"frequency_cm-1": 1161, "symmetry": "Au (∥ c)", "relative_intensity": 12, "raman_active": false, "kinetic_energy": "O 63%, S 36%", "motion": "stretches S–O"}]}, "ground_state": {"method": "r²SCAN+U+rVV10", "program": "dft", "energy_above_hull_meV_per_atom": 11, "magnetic_order": "ferromagnetic", "kind_of_order_is_decided_in_this_method": false}, "notes_on_the_results": {"notes": ["The Born charges, as means over directions and each element's atoms, are 4.06 for V, 4.17 for S and −1.65 for O.", "The remaining notes are on the crystal's structure and ground state.", "The crystal lies 11 meV per atom above another structure of this formula, a measured one (COD 1557985) in space group Pnma.", "The magnetic order is undecided, since the lowest states are too close to rank with confidence.", "The gap depends on the order: in r²SCAN+U+rVV10 and on the same k-points, another state, with opposed spins and no net moment, has a gap that is 0.32 eV wider."]}, "run_times": {"this_property": ["r²SCAN+U+rVV10 finite-difference Γ-point phonons with their ground state (14 atoms, 90 k-points, spin-polarised): 6.3 min on 16 vCPUs (AMD EPYC).", "r²SCAN+U+rVV10 single point with Berry-phase polarisation, 15 runs (14 atoms, 200 k-points, spin-polarised): 21 s to 2.0 min each on 16 vCPUs, summing to 12 min.", "HSE06 single point (14 atoms, 24 k-points, spin-polarised): 38 s on 16 vCPUs (AMD EPYC).", "HSE06 DFPT permittivity and Born charges with their ground state (14 atoms, 24 k-points, spin-polarised): 5.0 min on 16 vCPUs (AMD EPYC).", "Together these used 6.4 vCPU-hours."]}}